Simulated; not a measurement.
{"formula": "Ba4SrNb3O12", "space_group": "Im-3m", "property": "Bader charges", "method": {"name": "r²SCAN, with Bader's analysis of the density", "program": "our DFT code", "known_error": "In our tests on over 100 crystals, our DFT code's and VASP's mean charges of an element differed by 0.01 e in the median, and by about 0.3 e at most, in perchlorates, where our DFT code's match a calculation with all the electrons."}, "notes": ["A Bader charge is not an oxidation state: in a salt it's usually smaller, and in an alloy it also counts how the atoms share the space.", "Our own script averages the atoms' charges, and gives any maximum of the density on a bond between two like atoms of a non-metal or metalloid to those atoms.", "Electrons between the atoms, as in an electride, count as an atom's unless the density has a maximum there.", "The remaining notes are on the crystal's structure and ground state.", "Without a U, r²SCAN can turn an insulating oxide or halide with moments into a metal.", "r²SCAN can give a metal moments that are too large, or that the real one lacks, and can choose the wrong order."], "caution": "The crystal's structure or ground state is in some doubt; see the notes after the results.", "values": {"mean_charges_e": {"Ba": 1.6, "Sr": 1.54, "Nb": 2.71, "O": -1.34}, "mean_basin_volumes_Å3": {"Ba": 23.0, "Sr": 13.9, "Nb": 9.4, "O": 13.8}}, "structure": {"cell": {"a": 8.433}, "sites": [["Ba", "8c", 0.25, 0.25, 0.25], ["Sr", "2a", 0, 0, 0], ["Nb", "6b", 0, 0.5, 0.5], ["O", "12d", 0.25, 0, 0.5], ["O", "12e", 0.2742, 0, 0]], "relaxed_in": "r²SCAN", "starting_structure": "a calculated one from the Alexandria database"}, "ground_state": {"method": "r²SCAN", "program": "our DFT code", "energy_above_hull_meV_per_atom": 66, "magnetic_order": "ferromagnetic"}, "notes_on_the_results": {"notes": ["The remaining notes are on the crystal's structure and ground state.", "The ground state's Fermi level lies about 0.4 eV above a gap of about 2.9 eV, with 1 electron between them for every 20 atoms. A functional without exact exchange, or a high symmetry, can spread out a carrier that the real crystal traps."]}, "run_times": {"this_property": ["Our DFT code, r²SCAN single point with Bader charges (20 atoms, 7×7×7 k-mesh, spin-polarised): 29 s on 16 vCPUs (Intel Xeon)."]}}